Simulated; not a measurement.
{"subject": "Diffusion of S in place of Si, with one Si vacancy, along the coincidence interface of Si-terminated CoSi2(111) with N-terminated WC-type TaN(0001)", "series": ["Vacancies, alone or with a guest, diffusing along the coincidence interface of Si-terminated CoSi2(111) with N-terminated WC-type TaN(0001), in which the moving element changes", "Diffusion of S in place of Si, with one Si vacancy, along interfaces of CoSi2 (fluorite), in which the liner or cap changes"], "method": "Plane-wave PAW r²SCAN, at a cutoff of 510 eV, with no spin–orbit coupling, zero-point energy, tunnelling or entropy. The periodic cell has 189 sites and one defect, 9.9 Å from its images. Its size is fixed, as are the atoms at its second interface, 15.2 Å away through the CoSi2 and 9.9 Å on the other side. The perfect crystal's cell has 96 sites, and meshes that are about as dense. A learned potential proposed the defect's forms and the hops between them, some of several atoms at once, from 4.5 Å into the CoSi2, where heights are negative, to 1.0 Å beyond the interface. The guest wasn't tried on the sites of the TaN or inside that, where it may lie lower. An optimiser of ours then relaxed on r²SCAN's forces the forms that might be lowest, and the forms and saddles of the lowest routes, aiming at 0.03 eV/Å, on 4 k-points and with a Gaussian smearing of 0.25 eV. Those runs had no spin. It passed by those of the host's hops that the potential, corrected by the case's DFT results, put about 0.3 eV or more under their route's top. For some lesser hop it found only a path that stays under the route's top, and no saddle. Hops in which atoms pass from site to site in a ring round the cell, or that take an antisite about half its width from the rest of the defect, were left out. Each relaxed hop was traced from end to end, in steps that move no atom by more than about 1 Å, so a short one may have no points but its ends and its top. No frequencies were calculated. Each energy is a single point on 28 k-points, with a search for lower electronic states, extrapolated from a smearing of 0.15 eV. There the program solves a few k-points and interpolates to the rest, and the search's trials take a coarser mesh. The other methods are such single points on r²SCAN's deciding structures, on 28 k-points, scaled to their own volume of CoSi2: PBEsol (480 eV, lengths × 0.9993) and RPBE (480 eV, lengths × 1.0144). Lengths, charges and moments are r²SCAN's. A route is a chain of hops that carries S on without end, at least partly along the named direction, and its migration barrier is its highest point over that defect's lowest form. A guest and its vacancy or extra atom travel together, within about half the cell's width, so routes on which they part are left out. Of the host's atoms only Si was sent from site to site, so forms and routes with antisites weren't sought, though any that turned up count. They could raise or lower the barrier. Each migration barrier counts from the lowest state in its own cell, so where the interface binds the mover it can have a higher one than the crystal and still carry more.", "known_errors": "In random cases without a gap, a second search, twice as hard and on another potential, changed the easiest direction's value by 0.03 eV on average (2% of the mean value), and by over 0.1 eV in 4 of 32, and the other direction's by 0.02 eV on average (1% of the mean value), and by over 0.1 eV in 3 of 32. In tests, mostly of metals' grain boundaries, a new search in a cell of about twice the area changed the easiest direction's value by 0.15 eV on average (8% of the mean value), and by over 0.1 eV in 7 of 12, and the other direction's by 0.13 eV on average (6% of the mean value), and by over 0.1 eV in 3 of 11. One ordered boundary or interface at 0 K isn't a real one, which is more disordered and has many routes. ", "lab_check": "This sort missed its lab check, of activation energies along wires' interfaces. Differences between liners or caps were off by 0.39 eV, or 128% of their measured size. Real liners and caps are often amorphous, and ours are crystals.", "clean_interface": {"method": "r²SCAN", "surface_cells_of_wire_and_partner": [7, 12], "angle_between_their_shortest_lattice_vectors_deg": 10.9, "wire_strain_percent": 0, "partner_principal_strains_percent": [-2.2, -2.2], "wire_thickness_A": 15.2, "partner_thickness_A": 9.9, "wire_atoms_in_a_full_layer": 21, "wire_atoms_added_at_the_interface": 0, "wires_outer_layers": [{"atoms": 21, "spacing_from_the_partners_first_layer_A": 2.14}], "pairs_across_the_interface": {"Co-N": {"shortest_A": 2.03, "within_2.36_A": {"pairs_per_nm2": 7.0, "mean_A": 2.12}}, "Co-Ta": {"shortest_A": 3.08, "within_3.55_A": {"pairs_per_nm2": 3.5, "mean_A": 3.29}}, "Si-N": {"shortest_A": 1.7, "within_2.18_A": {"pairs_per_nm2": 14.0, "mean_A": 1.8}}, "Si-Ta": {"shortest_A": 2.53, "within_3.37_A": {"pairs_per_nm2": 12.8, "mean_A": 3.0}}}, "a_layer_of_the_wire": "It has 3 planes, over which its values are means. The outermost plane is 1.38 Å from the partner's first layer.", "work_of_parting_one_layer_within_the_wire_J_m2": 3.07, "found_by": "learned potentials' searches over translations and the number of the wire's formula units, with the lowest forms relaxed in r²SCAN. The orientation and termination were chosen, and the interface was kept sharp."}, "doubts": ["Some of these results are doubtful; see the notes after them."], "in_the_perfect_crystal": [{"defect": "S in place of Si, with one Si vacancy", "searched": {"PET-MAD": {"starts": 97, "forms": 7, "paths": 15}, "r²SCAN": {"forms": 2, "paths": 2}}, "forms": [{"form": "A", "S": {"neighbours_A": {"Co": [2.19, 2.19, 2.21, 2.21], "Si": [2.73, 2.73, 2.73, 2.73, 2.81]}, "next_atom_beyond_those_A": 3.69, "Voronoi_volume_A3": 13.9, "from_the_nearest_Si_site_A": 0.05, "Bader_charge_e": -0.68}, "emptiest_Si_site_before_it_was_emptied": {"neighbours_A": {"Co": [2.3, 2.3, 2.3, 2.3], "Si": [2.66, 2.66, 2.66, 2.66, 2.66, 2.66]}, "next_atom_beyond_those_A": 3.76, "Voronoi_volume_A3": 13.5}, "nearest_atom_to_that_site_now_A": 2.16, "S_to_that_A": 2.61, "over_the_lowest_form_eV": {"r²SCAN": 0.0}}], "main_hops": [{"hop": 1, "between_forms": ["A", "one that isn't listed"], "atoms_that_move_A": [["Si", 2.75]], "Si_at_the_top": {"neighbours_A": {"Co": [2.13, 2.15]}, "next_atom_beyond_those_A": 2.55, "Voronoi_volume_A3": 15.5, "Bader_charge_e": 0.75}, "top_over_the_lowest_form_eV": {"r²SCAN": 2.04}}, {"hop": 2, "between_forms": ["A", "A"], "atoms_that_move_A": [["S", 2.56]], "S_at_the_top": {"neighbours_A": {"Co": [2.11, 2.11]}, "next_atom_beyond_those_A": 2.46, "Voronoi_volume_A3": 15.0, "Bader_charge_e": -0.64}, "top_over_its_two_ends_eV": {"r²SCAN": [2.08, 2.08]}, "top_over_the_lowest_form_eV": {"r²SCAN": 2.08}}], "lowest_route_in_any_direction": {"hops_in_a_repeat": 6, "repeat_A": 3.76, "highest_hop": 2, "migration_barrier_eV": {"r²SCAN": 2.08, "PBEsol": 1.86, "RPBE": 1.73}}}], "at_the_interface": [{"defect": "S in place of Si, with one Si vacancy", "searched": {"PET-MAD": {"starts": 692, "forms": 520, "paths": 431}, "r²SCAN": {"forms": 38, "paths": 20, "further_tops_looked_at": 17}}, "forms": [{"form": "A", "S": {"height_A": -2.2, "neighbours_A": {"Co": [2.2, 2.2, 2.24, 2.27]}, "next_atom_beyond_those_A": 2.57, "Voronoi_volume_A3": 13.8, "from_the_nearest_Si_site_A": 0.48, "Bader_charge_e": -0.7, "moment_muB": 0.01}, "emptiest_Si_site_before_it_was_emptied": {"height_A": -4.2, "neighbours_A": {"Co": [2.13, 2.18, 2.24, 2.24], "Si": [2.45, 2.46, 2.56, 2.58]}, "next_atom_beyond_those_A": 3.24, "Voronoi_volume_A3": 12.2}, "nearest_atom_to_that_site_now_A": 1.67, "S_to_that_A": 2.98, "host_atoms_well_off_their_sites": 2, "over_the_lowest_form_eV": {"r²SCAN": 0.0}}, {"form": "B", "S": {"height_A": -3.47, "neighbours_A": {"Co": [2.23, 2.25, 2.38, 2.46]}, "next_atom_beyond_those_A": 2.72, "Voronoi_volume_A3": 15.9, "from_the_nearest_Si_site_A": 0.76, "Bader_charge_e": -0.66}, "emptiest_Si_site_before_it_was_emptied": {"height_A": -2.09, "neighbours_A": {"Co": [2.3, 2.34, 2.34, 2.47], "Si": [2.56, 2.59, 2.68, 2.74, 2.77]}, "next_atom_beyond_those_A": 2.93, "Voronoi_volume_A3": 13.8}, "nearest_atom_to_that_site_now_A": 0.77, "S_to_that_A": 4.28, "host_atoms_well_off_their_sites": 5, "over_the_lowest_form_eV": {"r²SCAN": 0.14}}, {"form": "C", "S": {"height_A": -2.25, "neighbours_A": {"Co": [2.14, 2.15, 2.16, 2.18]}, "next_atom_beyond_those_A": 2.47, "Voronoi_volume_A3": 12.4, "from_the_nearest_Si_site_A": 0.36, "Bader_charge_e": -0.81}, "emptiest_Si_site_before_it_was_emptied": {"height_A": -2.48, "neighbours_A": {"Co": [2.29, 2.33, 2.33, 2.35], "Si": [2.43, 2.47, 2.58, 2.59, 2.62, 2.65]}, "next_atom_beyond_those_A": 3.44, "Voronoi_volume_A3": 12.6}, "nearest_atom_to_that_site_now_A": 2.12, "S_to_that_A": 3.77, "host_atoms_well_off_their_sites": 2, "over_the_lowest_form_eV": {"r²SCAN": 0.88}}, {"form": "D", "S": {"height_A": -2.07, "neighbours_A": {"Co": [2.26, 2.28, 2.29, 2.41]}, "next_atom_beyond_those_A": 2.68, "Voronoi_volume_A3": 15.0, "from_the_nearest_Si_site_A": 0.19, "Bader_charge_e": -0.67}, "emptiest_Si_site_before_it_was_emptied": {"height_A": -3.62, "neighbours_A": {"Co": [2.27, 2.29, 2.34, 2.5], "Si": [2.52, 2.53, 2.68, 2.69, 2.7, 2.8]}, "next_atom_beyond_those_A": 3.57, "Voronoi_volume_A3": 13.6}, "nearest_atom_to_that_site_now_A": 2.2, "S_to_that_A": 2.56, "over_the_lowest_form_eV": {"r²SCAN": 0.96}}, {"form": "E", "S": {"height_A": -2.19, "neighbours_A": {"Co": [2.17, 2.18, 2.22, 2.23]}, "next_atom_beyond_those_A": 2.57, "Voronoi_volume_A3": 13.5, "from_the_nearest_Si_site_A": 0.23, "Bader_charge_e": -0.68, "moment_muB": -0.0}, "emptiest_Si_site_before_it_was_emptied": {"height_A": -0.96, "neighbours_A": {"N": [1.73]}, "next_atom_beyond_those_A": 2.36, "Voronoi_volume_A3": 12.4}, "nearest_atom_to_that_site_now_A": 1.78, "S_to_that_A": 2.31, "host_atoms_well_off_their_sites": 1, "over_the_lowest_form_eV": {"r²SCAN": 1.29}}, {"form": "F", "S": {"height_A": -3.42, "neighbours_A": {"Co": [2.22, 2.25, 2.32, 2.35], "Si": [2.52, 2.56]}, "next_atom_beyond_those_A": 2.85, "Voronoi_volume_A3": 15.1, "from_the_nearest_Si_site_A": 0.24, "Bader_charge_e": -0.71, "moment_muB": 0.0}, "emptiest_Si_site_before_it_was_emptied": {"height_A": -2.09, "neighbours_A": {"Co": [2.3, 2.34, 2.34, 2.47], "Si": [2.56, 2.59, 2.68, 2.74, 2.77]}, "next_atom_beyond_those_A": 2.93, "Voronoi_volume_A3": 13.8}, "nearest_atom_to_that_site_now_A": 2.25, "S_to_that_A": 2.46, "over_the_lowest_form_eV": {"r²SCAN": 1.44}}], "main_hops": [{"hop": 1, "between_forms": ["F", "D"], "atoms_that_move_A": [["S", 2.33]], "S_at_the_top": {"height_A": -2.58, "neighbours_A": {"Co": [2.18, 2.28], "Si": [2.22]}, "next_atom_beyond_those_A": 2.64, "Voronoi_volume_A3": 17.1, "Bader_charge_e": -0.97, "moment_muB": 0.0}, "top_over_its_two_ends_eV": {"r²SCAN": [0.65, 1.13]}, "top_over_the_lowest_form_eV": {"r²SCAN": 2.09}}, {"hop": 2, "between_forms": ["one that isn't listed", "one that isn't listed"], "atoms_that_move_A": [["Si", 2.67]], "Si_at_the_top": {"height_A": -1.56, "neighbours_A": {"Co": [2.22, 2.23, 2.33], "N": [2.38], "Si": [2.46, 2.48]}, "next_atom_beyond_those_A": 2.85, "Voronoi_volume_A3": 13.6, "Bader_charge_e": 0.67, "moment_muB": -0.0}, "top_over_the_lowest_form_eV": {"r²SCAN": 2.58}}, {"hop": 3, "between_forms": ["E", "C"], "atoms_that_move_A": [["Si", 2.21]], "Si_at_the_top": {"height_A": -1.6, "neighbours_A": {"Co": [2.16, 2.21], "Si": [2.42, 2.6], "N": [2.59]}, "next_atom_beyond_those_A": 2.79, "Voronoi_volume_A3": 14.4, "Bader_charge_e": 0.5}, "top_over_its_two_ends_eV": {"r²SCAN": [1.34, 1.76]}, "top_over_the_lowest_form_eV": {"r²SCAN": 2.64}}], "lowest_route_along_[-101]": {"hops_in_a_repeat": 36, "repeat_A": {"[-101]": 9.4, "[1-21]": 3.26}, "highest_hop": 3, "migration_barrier_eV": {"r²SCAN": 2.64, "PBEsol": 2.48, "RPBE": 2.27}}, "lowest_route_along_[1-21]": {"hops_in_a_repeat": 36, "repeat_A": {"[-101]": 9.4, "[1-21]": 3.26}, "highest_hop": 3, "migration_barrier_eV": {"r²SCAN": 2.64, "PBEsol": 2.48, "RPBE": 2.27}}}], "result": {"in the perfect crystal": {"migration_barrier_eV": {"r²SCAN": 2.08, "PBEsol": 1.86, "RPBE": 1.73}}, "along [-101]": {"migration_barrier_eV": {"r²SCAN": 2.64, "PBEsol": 2.48, "RPBE": 2.27}}, "along [1-21]": {"migration_barrier_eV": {"r²SCAN": 2.64, "PBEsol": 2.48, "RPBE": 2.27}}, "segregation_energy_eV_negative_if_bound": {"r²SCAN": -1.17, "PBEsol": -1.15, "RPBE": -0.99}, "easiest_top_over_the_lowest_state_in_the_perfect_crystal_eV": {"r²SCAN": 1.47, "PBEsol": 1.33, "RPBE": 1.27}, "easiest_direction_less_the_perfect_crystal_eV": {"r²SCAN": 0.55, "PBEsol": 0.61, "RPBE": 0.54}, "agreement": "The methods agree on the sign. In r²SCAN, PBEsol and RPBE the migration barrier is higher along the interface. They span 0.07 eV, or 11% of the largest.", "with_the_segregation_energy_counted": {"about": "That difference plus the segregation energy is the change in the activation energy of the flux that this defect carries, while it's dilute and in equilibrium with the perfect crystal. A strongly bound one soon fills its sites, and then gains less. Another defect may carry more.", "easiest_direction_less_the_perfect_crystal_eV": {"r²SCAN": -0.61, "PBEsol": -0.54, "RPBE": -0.45}, "agreement": "The methods agree on the sign. In r²SCAN, PBEsol and RPBE that flux has a lower activation energy along the interface. They span 0.16 eV, or 26% of the largest."}, "log10_rates": {"about": "The common logarithm of (kT/h) exp(−E/kT), per second, with that migration barrier as E. The prefactor is assumed, and entropies and correlation are left out, so it may be off by a few powers of ten. It's for a defect that is already there.", "at_100_C": {"easiest direction": {"r²SCAN": -22.8, "PBEsol": -20.6, "RPBE": -17.8, "spread": 5.0}, "perfect crystal": {"r²SCAN": -15.2, "PBEsol": -12.2, "RPBE": -10.5, "spread": 4.7}}, "at_400_C": {"easiest direction": {"r²SCAN": -6.6, "PBEsol": -5.4, "RPBE": -3.8, "spread": 2.8}, "perfect crystal": {"r²SCAN": -2.4, "PBEsol": -0.8, "RPBE": 0.2, "spread": 2.6}}}}, "structures": {"of": "S in place of Si, with one Si vacancy, at the interface, relaxed in r²SCAN", "cell_A": [[9.3964, 3.255, 0.0], [-7.5171, 6.51, 0.0], [-0.7754, 0.2275, 25.0582]], "interface_at_z_A": 12.53, "symbols": "Co Co Co Co Co Co Co Ta Ta Ta Ta Ta Ta Ta Ta Ta Ta Ta Ta N N N N N N N N N N N N Si Si Si Si Si Si Si Si Si Si Si Si Si Si Co Co Co Co Co Co Co Co Co Co Co Co Co Co Co Co Co Co Co Co Co Co Co Co Co Co Co Co N N N N N N N N N N N N Ta Ta Ta Ta Ta Ta Ta Ta Ta Ta Ta Ta N N N N N N N N N N N N Ta Ta Ta Ta Ta Ta Ta Ta Ta Ta Ta Ta N N N N N N N N N N N N Si Si Si Si Si Si Si Si Si Si Si Si Si Si Si Si Si Si Si Si Si Si Si Si Si Si Si Si Si Si Si Si Si Si Si Si Si Si Si Si Si Si Si Si Si Si Si Si Si Si Si Si Si Si S", "lowest_form_A": [[6.92, 2.9, 23.79], [-4.01, 3.24, 24.41], [-6.06, 6.5, 23.66], [-0.22, 3.02, 23.9], [-2.21, 6.38, 23.61], [3.49, 3.05, 23.75], [1.75, 6.31, 23.8], [0.34, 1.65, 20.4], [-3.5, 4.88, 20.4], [-2.52, 2.18, 20.39], [0.32, 9.25, 20.28], [-6.31, 5.42, 20.39], [4.04, 5.92, 20.4], [5.02, 3.21, 20.4], [1.24, 6.48, 20.29], [2.19, 3.77, 20.4], [-4.4, 7.58, 20.32], [-1.62, 7.06, 20.34], [-0.64, 4.39, 20.41], [-1.22, 1.07, 21.62], [-5.1, 4.27, 21.66], [5.32, 4.85, 21.65], [-1.12, 8.68, 21.72], [1.47, 8.1, 21.56], [2.38, 5.4, 21.76], [3.46, 2.63, 21.77], [-0.35, 6.09, 21.67], [0.6, 3.31, 21.8], [-5.9, 7.04, 21.73], [-3.16, 6.54, 21.75], [-2.22, 3.82, 21.66], [-0.59, 0.9, 23.2], [-2.21, 4.07, 23.35], [-4.24, 7.51, 22.83], [1.65, 4.19, 22.98], [0.08, 7.57, 22.54], [5.31, 4.47, 23.31], [3.68, 7.44, 23.27], [-2.16, 1.92, 24.7], [-4.09, 5.49, 24.52], [1.62, 2.03, 24.68], [-0.27, 5.27, 24.54], [-2.31, 8.39, 24.72], [3.48, 5.18, 24.72], [1.52, 8.48, 24.53], [2.32, 8.19, 1.78], [-1.4, 1.61, 1.91], [-3.31, 4.88, 1.7], [2.35, 1.65, 1.87], [0.45, 4.94, 1.79], [-1.47, 8.14, 1.89], [4.15, 4.89, 1.95], [4.2, 7.06, 4.96], [0.44, 0.53, 4.97], [-1.44, 3.77, 4.92], [-3.35, 7.02, 4.92], [2.3, 3.78, 4.96], [0.44, 7.05, 4.92], [6.05, 3.8, 5.01], [6.11, 6.02, 8.14], [-5.21, 5.94, 8.12], [0.48, 2.66, 8.17], [-1.6, 5.87, 7.92], [4.18, 2.7, 8.09], [2.26, 5.92, 8.01], [0.4, 9.18, 8.0], [-1.43, 1.47, 11.19], [-3.52, 4.91, 9.96], [2.48, 1.57, 11.51], [0.64, 4.53, 10.61], [-1.37, 7.92, 11.08], [4.47, 5.0, 11.01], [2.05, 7.98, 11.15], [-1.21, 1.07, 13.17], [-4.99, 4.3, 13.21], [5.34, 4.79, 13.1], [-1.26, 8.74, 13.1], [1.62, 8.26, 13.15], [2.47, 5.35, 13.28], [3.27, 2.78, 13.13], [-0.26, 6.02, 13.28], [0.51, 3.29, 13.36], [-6.05, 7.12, 13.16], [-3.16, 6.49, 13.2], [-2.08, 3.81, 13.22], [0.29, 1.66, 14.61], [-3.42, 4.87, 14.48], [-2.52, 2.17, 14.5], [0.29, 9.22, 14.52], [-6.23, 5.42, 14.53], [4.08, 5.93, 14.5], [4.94, 3.23, 14.51], [1.29, 6.54, 14.54], [2.12, 3.79, 14.63], [-4.44, 7.61, 14.48], [-1.59, 7.1, 14.49], [-0.64, 4.41, 14.64], [-1.28, 1.1, 16.02], [-5.01, 4.32, 15.99], [5.31, 4.87, 16.0], [-1.28, 8.69, 15.99], [1.57, 8.15, 16.0], [2.5, 5.43, 16.03], [3.42, 2.7, 16.02], [-0.32, 6.02, 16.03], [0.59, 3.27, 16.09], [-5.96, 7.06, 16.02], [-3.15, 6.52, 15.97], [-2.21, 3.8, 16.02], [0.29, 1.63, 17.48], [-3.46, 4.88, 17.45], [-2.53, 2.18, 17.46], [0.3, 9.23, 17.42], [-6.27, 5.42, 17.44], [4.06, 5.96, 17.45], [4.99, 3.26, 17.45], [1.24, 6.52, 17.44], [2.18, 3.8, 17.49], [-4.4, 7.59, 17.43], [-1.59, 7.06, 17.43], [-0.65, 4.35, 17.49], [-1.26, 1.11, 18.88], [-5.04, 4.33, 18.9], [5.31, 4.87, 18.91], [-1.27, 8.68, 18.86], [1.56, 8.14, 18.84], [2.5, 5.41, 18.89], [3.44, 2.71, 18.9], [-0.34, 5.98, 18.87], [0.61, 3.27, 18.93], [-5.97, 7.04, 18.89], [-3.16, 6.5, 18.87], [-2.22, 3.81, 18.92], [-5.22, 6.04, 1.0], [0.47, 2.75, 1.11], [-1.39, 6.01, 0.99], [4.2, 2.77, 1.1], [2.34, 6.02, 1.04], [0.4, 9.23, 1.06], [6.06, 5.89, 1.46], [0.48, 0.56, 2.66], [-1.4, 3.83, 2.64], [-3.33, 7.03, 2.64], [2.28, 3.81, 2.67], [0.45, 7.09, 2.62], [6.08, 3.76, 2.72], [4.17, 7.11, 2.66], [-3.32, 4.86, 4.1], [2.31, 1.62, 4.18], [0.44, 4.88, 4.14], [-1.46, 8.13, 4.2], [4.18, 4.87, 4.23], [2.32, 8.14, 4.14], [-1.45, 1.6, 4.21], [-5.21, 5.95, 5.77], [0.43, 2.69, 5.77], [-1.45, 5.96, 5.64], [4.18, 2.68, 5.75], [2.32, 5.98, 5.71], [0.43, 9.21, 5.7], [6.06, 5.97, 5.78], [-1.43, 3.7, 7.2], [-3.39, 7.05, 7.23], [2.33, 3.75, 7.23], [0.35, 7.03, 7.2], [6.06, 3.83, 7.3], [4.22, 7.05, 7.29], [0.45, 0.49, 7.27], [2.38, 1.6, 8.87], [0.33, 4.9, 8.48], [-1.48, 8.03, 8.78], [4.17, 4.86, 8.74], [2.24, 8.08, 8.81], [-1.41, 1.54, 8.82], [0.55, 2.29, 10.4], [-1.39, 5.76, 10.14], [4.27, 2.66, 10.38], [2.46, 5.93, 10.29], [0.34, 9.16, 10.23], [-5.47, 6.06, 10.34], [-0.72, 3.54, 12.13], [-3.25, 6.6, 11.49], [2.63, 4.1, 12.01], [0.32, 6.45, 11.71], [6.1, 3.6, 11.99], [4.3, 7.25, 11.53], [-7.45, 6.62, 12.28], [6.34, 6.05, 10.33]], "top_of_the_easiest_route_A": [[6.92, 2.9, 23.79], [-4.01, 3.24, 24.41], [-6.06, 6.5, 23.66], [-0.22, 3.02, 23.9], [-2.21, 6.38, 23.61], [3.49, 3.05, 23.75], [1.75, 6.31, 23.8], [0.34, 1.65, 20.4], [-3.5, 4.88, 20.4], [-2.52, 2.18, 20.39], [0.32, 9.25, 20.28], [-6.31, 5.42, 20.39], [4.04, 5.92, 20.4], [5.02, 3.21, 20.4], [1.24, 6.48, 20.29], [2.19, 3.77, 20.4], [-4.4, 7.58, 20.32], [-1.62, 7.06, 20.34], [-0.64, 4.39, 20.41], [-1.22, 1.07, 21.62], [-5.1, 4.27, 21.66], [5.32, 4.85, 21.65], [-1.12, 8.68, 21.72], [1.47, 8.1, 21.56], [2.38, 5.4, 21.76], [3.46, 2.63, 21.77], [-0.35, 6.09, 21.67], [0.6, 3.31, 21.8], [-5.9, 7.04, 21.73], [-3.16, 6.54, 21.75], [-2.22, 3.82, 21.66], [-0.59, 0.9, 23.2], [-2.21, 4.07, 23.35], [-4.24, 7.51, 22.83], [1.65, 4.19, 22.98], [0.08, 7.57, 22.54], [5.31, 4.47, 23.31], [3.68, 7.44, 23.27], [-2.16, 1.92, 24.7], [-4.09, 5.49, 24.52], [1.62, 2.03, 24.68], [-0.27, 5.27, 24.54], [-2.31, 8.39, 24.72], [3.48, 5.18, 24.72], [1.52, 8.48, 24.53], [2.32, 8.15, 1.77], [-1.39, 1.58, 1.9], [-3.3, 4.86, 1.7], [2.37, 1.62, 1.87], [0.46, 4.9, 1.79], [-1.46, 8.1, 1.88], [4.16, 4.86, 1.93], [4.21, 6.99, 4.94], [0.47, 0.45, 4.89], [-1.42, 3.72, 4.93], [-3.3, 6.94, 4.97], [2.33, 3.73, 4.94], [0.45, 6.97, 4.92], [6.08, 3.72, 4.96], [6.12, 5.82, 8.06], [-5.24, 5.84, 8.08], [0.56, 2.51, 7.98], [-1.37, 5.78, 8.06], [4.22, 2.59, 8.04], [2.28, 5.83, 8.06], [0.44, 9.11, 7.94], [-1.27, 1.47, 11.03], [-3.59, 4.41, 10.73], [2.51, 1.46, 11.37], [0.65, 4.12, 11.34], [-1.34, 8.21, 11.14], [4.42, 5.03, 10.95], [1.79, 7.81, 11.2], [-1.32, 1.03, 13.03], [-5.08, 4.32, 13.3], [5.35, 4.81, 13.11], [-1.27, 8.73, 13.17], [1.6, 8.26, 13.18], [2.51, 5.39, 13.34], [3.34, 2.81, 13.21], [-0.26, 6.1, 13.32], [0.64, 3.4, 13.27], [-6.06, 7.13, 13.12], [-3.15, 6.54, 13.26], [-2.21, 3.88, 13.29], [0.27, 1.71, 14.52], [-3.48, 4.9, 14.52], [-2.52, 2.22, 14.5], [0.3, 9.24, 14.54], [-6.26, 5.46, 14.56], [4.09, 5.94, 14.57], [4.96, 3.25, 14.55], [1.28, 6.56, 14.55], [2.15, 3.81, 14.66], [-4.45, 7.64, 14.49], [-1.6, 7.11, 14.53], [-0.67, 4.38, 14.47], [-1.28, 1.12, 16.01], [-5.03, 4.34, 16.03], [5.31, 4.88, 16.03], [-1.28, 8.7, 16.01], [1.56, 8.17, 16.01], [2.5, 5.44, 16.05], [3.42, 2.71, 16.04], [-0.32, 6.0, 16.0], [0.58, 3.27, 16.04], [-5.98, 7.09, 16.01], [-3.16, 6.53, 15.99], [-2.22, 3.81, 16.02], [0.29, 1.65, 17.46], [-3.47, 4.89, 17.46], [-2.53, 2.19, 17.46], [0.29, 9.25, 17.43], [-6.28, 5.44, 17.45], [4.06, 5.97, 17.48], [4.99, 3.26, 17.46], [1.23, 6.52, 17.44], [2.17, 3.8, 17.49], [-4.41, 7.6, 17.44], [-1.59, 7.06, 17.43], [-0.66, 4.36, 17.46], [-1.26, 1.11, 18.88], [-5.04, 4.34, 18.91], [5.31, 4.87, 18.92], [-1.27, 8.68, 18.87], [1.55, 8.14, 18.85], [2.49, 5.41, 18.89], [3.44, 2.71, 18.9], [-0.34, 5.98, 18.87], [0.6, 3.28, 18.92], [-5.98, 7.06, 18.89], [-3.16, 6.5, 18.88], [-2.22, 3.82, 18.92], [-5.22, 6.02, 1.0], [0.48, 2.72, 1.11], [-1.39, 5.98, 0.99], [4.22, 2.74, 1.1], [2.34, 5.99, 1.04], [0.41, 9.2, 1.05], [6.08, 5.87, 1.45], [0.5, 0.52, 2.62], [-1.39, 3.8, 2.64], [-3.31, 6.99, 2.66], [2.3, 3.78, 2.65], [0.45, 7.05, 2.62], [6.09, 3.72, 2.69], [4.18, 7.07, 2.64], [-3.3, 4.81, 4.11], [2.35, 1.55, 4.18], [0.45, 4.82, 4.14], [-1.44, 8.05, 4.19], [4.2, 4.81, 4.22], [2.33, 8.06, 4.12], [-1.42, 1.55, 4.2], [-5.19, 5.88, 5.73], [0.47, 2.62, 5.68], [-1.41, 5.88, 5.74], [4.2, 2.62, 5.72], [2.32, 5.9, 5.72], [0.46, 9.14, 5.66], [6.09, 5.89, 5.73], [-1.36, 3.64, 7.22], [-3.28, 6.93, 7.26], [2.35, 3.68, 7.22], [0.44, 6.93, 7.23], [6.08, 3.65, 7.23], [4.19, 6.92, 7.24], [0.46, 0.38, 7.16], [-3.31, 4.8, 8.59], [2.45, 1.48, 8.86], [0.45, 4.62, 8.88], [-1.43, 7.97, 8.83], [4.16, 4.76, 8.71], [2.25, 7.98, 8.84], [-1.31, 1.47, 8.67], [0.62, 2.28, 10.21], [-1.45, 4.63, 10.93], [4.29, 2.65, 10.34], [2.21, 5.7, 10.34], [0.38, 9.2, 10.14], [-5.28, 5.9, 10.34], [-3.05, 6.59, 11.54], [2.76, 4.09, 12.13], [0.01, 6.41, 11.66], [6.38, 3.72, 12.22], [3.84, 7.13, 11.73], [-7.42, 6.57, 12.22], [6.35, 5.66, 10.24]]}, "notes_on_the_results": {"doubts": ["At the interface a lone Si vacancy's lowest form has antisites in r²SCAN. Those weren't sought systematically beside the guest, so the pair may be only metastable, and its values don't compare with that vacancy's."]}, "run_times": ["search for forms and paths on the learned potential PET-MAD (188 atoms): 17,136 s on 16 vCPUs (AMD EPYC).", "r²SCAN relaxations of forms, paths and saddles in the DFT code, 18 runs (188 atoms): 14 to 336 s each on one H100.", "force constants on the learned potential PET-MAD, from which DFT's optimiser starts, 14 runs (188 atoms): 74 to 504 s each on 8 vCPUs (AMD EPYC, Intel Xeon).", "search for forms and paths on the learned potential PET-MAD, 15 runs (95 to 188 atoms): 4 to 1,902 s each on 8 vCPUs (AMD EPYC, Intel Xeon).", "r²SCAN single point, with a search for lower electronic states, in the DFT code, 9 runs (188 atoms): 73 to 124 s each on one H100.", "PBEsol stresses of the perfect crystal, for its lattice, in the DFT code (3 atoms): 6 s on 16 vCPUs (AMD EPYC).", "PBEsol single point, with a search for lower electronic states, in the DFT code, 4 runs (188 to 189 atoms): 29 to 32 s each on one H100.", "RPBE stresses of the perfect crystal, for its lattice, in the DFT code (3 atoms): 6 s on 16 vCPUs (AMD EPYC).", "RPBE single point, with a search for lower electronic states, in the DFT code, 3 runs (188 atoms): 33 to 35 s each on one H100.", "r²SCAN single point, with a search for lower electronic states, in the DFT code (189 atoms): 76 s on one H200.", "RPBE single point, with a search for lower electronic states, in the DFT code (189 atoms): 30 s on one H200.", "r²SCAN relaxations of forms, paths and saddles in the DFT code, 4 runs (95 atoms): 262 to 724 s each on 8 vCPUs (AMD EPYC, Intel Xeon).", "r²SCAN single point, with a search for lower electronic states, in the DFT code, 4 runs (95 to 96 atoms): 340 to 771 s each on 8 vCPUs (AMD EPYC, AMD EPYC 9755, Intel Xeon).", "PBEsol single point, with a search for lower electronic states, in the DFT code, 4 runs (95 to 96 atoms): 219 to 331 s each on 8 vCPUs (AMD EPYC, AMD EPYC 9755).", "RPBE single point, with a search for lower electronic states, in the DFT code, 4 runs (95 to 96 atoms): 174 to 347 s each on 8 vCPUs (AMD EPYC, AMD EPYC 9755)."]}